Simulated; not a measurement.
{"guest": "H", "face": "Ti₅Si₃(0001)", "about": "H in place of Si, from the face inwards. That bears on whether it gathers at the face of a growing film of Ti5Si3, or is buried in it. The face was cut from the crystal with a = 7.44, c = 5.10 Å, with Si and Ti outermost. In r²SCAN+rVV10 a thinner clean slab has a lower magnetic state, which isn't used.", "method": "Plane-wave PAW DFT in VASP 6.6.1, with its usual datasets at 450 eV. rev-vdW-DF2 made the structures, from the proposals of the learned potential PET-MAD. RPBE, BEEF-vdW and r²SCAN+rVV10 are single points on those, with all lengths scaled to each one's own lattice. The face is an ideal one, in a small cell with no other defect, and energies are electronic unless they say otherwise. The slab is Ti28Si18, 12.8 Å thick with its lowest 16 atoms held, in a cell of 0.48 nm² by 26.3 Å. Its k-mesh is 3×3 for structures and 5×5 for energies, which are extrapolated from a Gaussian smearing of 0.2 eV, and have a dipole correction. The slab's runs have no spin, and each state was tested for a magnet from one start in rev-vdW-DF2. Against rev-vdW-DF2's, lengths are +1.1% in RPBE, +0.2% in BEEF-vdW, +0.0% in r²SCAN+rVV10. The guest is counted from ½ H2, in the gas, and the atom that it replaces from solid Si, which needn't be in equilibrium with this compound.", "search": "One Si atom was replaced in each of 3 of its planes. At each site, PET-MAD relaxed 32 starts up to 1.5 Å off the site, and DFT the lowest one or two that stayed within 2.4 Å of it and left the other atoms on theirs. Any structure in which whole planes of the film had slid was set aside, even if lower, since these values are for the unfaulted film. The guest may be lower between the atoms, on top of the face, or where a neighbour has filled the site, none of which is sought here, and nor is any barrier.", "known_errors": ["Our check against measurements, mostly quoted ones, had only lone atoms in pure metals, with no halogen and only two on a lattice site. It added the interstitials' zero-point energies. For the deepest H's energy against the enthalpy of solution in the bulk, in 14 cases (H), rev-vdW-DF2 was off by a mean 0.11 eV (24% of their mean size), and by 21% in the changes between them, which met our mark. The first figure is 42% in RPBE, 52% in BEEF-vdW and 23% in r²SCAN+rVV10. For the face's state against the deepest, beside the enthalpy of segregation, in 15 cases (C, S, Si and H), rev-vdW-DF2 was off by a mean 0.29 eV (23% of their mean size), and by 56% in the changes between them, which missed our mark. The first figure is 25% in RPBE, 25% in BEEF-vdW and 30% in r²SCAN+rVV10. Those on a lattice site were off by 0.70 eV (50%) and 0.75 eV (79%), against measurements that we had marked beforehand as weak.", "In random samples, the differences between a case's states and tops moved by a mean 0.01 eV (1% of their mean size) and at most 0.10 eV, in 174 cases, with two more k-points each way in rev-vdW-DF2. Lone atoms' formation energies then moved by a mean 0.01 eV (1% of their mean size) and at most 0.14 eV, in 171 cases. The Bader charges' grid wasn't tested.", "Our DFT code, a second code with its own datasets, differed on the energies between states and tops by a mean 0.02 eV (1% of their mean size) and at most 0.14 eV, in 122 cases, and in r²SCAN+rVV10 by a mean 0.02 eV (1% of their mean size) and at most 0.15 eV, in 122 cases. It didn't repeat the formation energies.", "On lattice sites, a larger slab moved those differences in rev-vdW-DF2 by a mean 0.11 eV (13% of their mean size) and at most 0.53 eV, in 18 cases, and the formation energies by a mean 0.09 eV (5% of their mean size) and at most 0.59 eV, in 20 cases.", "Between the atoms, a larger slab moved those differences in rev-vdW-DF2 by a mean 0.08 eV (4% of their mean size) and at most 0.37 eV, in 9 cases, and the formation energies by a mean 0.05 eV (4% of their mean size) and at most 0.20 eV, in 9 cases.", "With three times the starts, on the same potential, 1 of 119 states and 1 of 15 tops were new or over 0.05 eV lower."], "sites": [{"site_under_the_outermost_atoms_Å": 0.0, "the_guest_lies": "at the side of the vacancy, whose own cost these energies include", "formation_energy_eV": {"rev-vdW-DF2": 1.36, "RPBE": 1.5, "BEEF-vdW": 1.45, "r²SCAN+rVV10": 1.49, "range": "0.14 eV, 10% of their mean size", "signs": "agree"}, "energy_over_that_at_5.1_Å_eV": {"rev-vdW-DF2": -1.6, "RPBE": -1.5, "BEEF-vdW": -1.65, "r²SCAN+rVV10": -1.63, "range": "0.15 eV, 9% of their mean size", "signs": "agree"}, "in_rev-vdW-DF2": {"move_off_the_site_Å": 0.95, "height_over_the_clean_face's_outermost_atoms_Å": -0.6, "nearest_neighbours_Å": {"Ti": [1.94, 2.04, 2.04]}, "bader_charge_e": -0.71, "largest_move_of_a_film_atom_Å": 0.5, "it_and_its_neighbours_Å": "H 0.00 0.00 -0.60; Ti -0.16 0.27 -2.52; Ti 0.73 1.86 -0.21; Ti -1.98 0.30 -0.22"}}, {"site_under_the_outermost_atoms_Å": 2.6, "the_guest_lies": "at the side of the vacancy, whose own cost these energies include", "formation_energy_eV": {"rev-vdW-DF2": 2.55, "RPBE": 2.65, "BEEF-vdW": 2.71, "r²SCAN+rVV10": 2.7, "range": "0.16 eV, 6% of their mean size", "signs": "agree"}, "energy_over_that_at_5.1_Å_eV": {"rev-vdW-DF2": -0.41, "RPBE": -0.35, "BEEF-vdW": -0.39, "r²SCAN+rVV10": -0.42, "range": "0.07 eV, 18% of their mean size", "signs": "agree"}, "in_rev-vdW-DF2": {"move_off_the_site_Å": 1.07, "height_over_the_clean_face's_outermost_atoms_Å": -2.98, "nearest_neighbours_Å": {"Ti": [1.96, 1.96, 2.0, 2.15]}, "bader_charge_e": -0.72, "largest_move_of_a_film_atom_Å": 0.9, "it_and_its_neighbours_Å": "H 0.00 0.00 -2.98; Ti -1.08 -1.61 -2.69; Ti -1.08 1.61 -2.69; Ti 0.31 0.00 -1.01; Ti -0.11 0.00 -5.13"}}, {"site_under_the_outermost_atoms_Å": 5.1, "the_guest_lies": "at the side of the vacancy, whose own cost these energies include", "formation_energy_eV": {"rev-vdW-DF2": 2.96, "RPBE": 3.0, "BEEF-vdW": 3.11, "r²SCAN+rVV10": 3.12, "range": "0.16 eV, 5% of their mean size", "signs": "agree"}, "in_rev-vdW-DF2": {"move_off_the_site_Å": 1.22, "height_over_the_clean_face's_outermost_atoms_Å": -5.79, "nearest_neighbours_Å": {"Ti": [1.91, 1.92, 1.92]}, "bader_charge_e": -0.7, "largest_move_of_a_film_atom_Å": 0.1, "it_and_its_neighbours_Å": "H 0.00 0.00 -5.79; Ti -0.04 0.08 -7.70; Ti 0.84 1.61 -5.17; Ti -1.82 0.08 -5.17"}}], "doubts": ["Some of these results are doubtful; see the notes after them."], "notes_on_the_results": {"doubts": ["The state at 0.0 Å wasn't fully relaxed, and has a force of 0.07 eV/Å.", "The state at 0.0 Å isn't the lowest that was found. A structure with the guest over 2.4 Å from the site lies 0.52 eV lower, in rev-vdW-DF2 on the structures' mesh, and such structures weren't sought for themselves."]}, "run_times": ["rev-vdW-DF2 single points on a crystal at several volumes in VASP, 2 runs (2 to 16 atoms): 395 to 1,258 s each on 16 vCPUs (AMD EPYC, Intel Xeon).", "RPBE single points on a crystal at several volumes in VASP, 2 runs (2 to 16 atoms): 23 to 595 s each on 16 vCPUs (AMD EPYC).", "BEEF-vdW single points on a crystal at several volumes in VASP, 2 runs (2 to 16 atoms): 395 to 1,285 s each on 16 vCPUs (AMD EPYC, Intel Xeon).", "r²SCAN+rVV10 single points on a crystal at several volumes in VASP, 2 runs (2 to 16 atoms): 367 to 1,272 s each on 16 vCPUs (AMD EPYC, Intel Xeon).", "a search with the learned potential PET-MAD, 4 runs (46 atoms): 31 to 57 s each on 16 vCPUs (AMD EPYC, Intel Xeon).", "rev-vdW-DF2 relaxation of a slab in VASP, with the learned potential PET-MAD choosing the steps, 9 runs (46 atoms): 838 to 2,630 s each on 16 vCPUs (AMD EPYC, Intel Xeon).", "rev-vdW-DF2 single point on a slab in VASP, with Bader's charges by critic2, 5 runs (46 atoms): 584 to 1,152 s each on 16 vCPUs (Intel Xeon).", "RPBE, BEEF-vdW and r²SCAN+rVV10 single points on a slab in VASP, 4 runs (46 atoms): 2,997 to 3,816 s each on 16 vCPUs (AMD EPYC, Intel Xeon).", "rev-vdW-DF2 test for spin in VASP, 4 runs (46 atoms): 1,686 to 7,949 s each on 16 vCPUs (AMD EPYC, Intel Xeon).", "rev-vdW-DF2 relaxation of a molecule, and its single points in four functionals, in VASP (2 atoms): 132 s on 16 vCPUs (AMD EPYC)."]}